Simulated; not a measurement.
{"formula": "Mo2C", "space_group": "P-31m", "property": "dilute substitutional solute", "of": {"solute": "Zr", "on_the_site_of": "Mo"}, "method": {"name": "r²SCAN supercell, relaxed in a fixed cell and corrected for its strain", "program": "dft", "known_error": "In pure non-magnetic metals, plain r²SCAN missed 22 measured heats of solution by 0.13 eV on average and up to 0.5, 32 changes of volume by 0.6 Å³ and up to 3.8, with transition metals' the worst, and 18 bindings with a vacancy by 0.07 eV and up to 0.2, and all three heats at saturation were 0.3 to 0.7 eV too high; no compound was checked."}, "notes": ["One atom of Zr took the place of one of Mo in a supercell of 72 atoms that repeats every 9.5 Å, and the atoms were relaxed in the fixed cell."], "structure": {"cell": {"a": 5.214, "c": 4.756}, "sites": [["Mo", "6k", 0.3333, 0, 0.2485], ["C", "1a", 0, 0, 0], ["C", "2d", "1/3", "2/3", 0.5]], "relaxed_in": "r²SCAN", "starting_structure": "a calculated one from the Open Quantum Materials Database"}, "values": {"replaces": "Mo", "heat_of_solution_from_its_element_eV": -1.06, "chemical_potential_of_the_replaced_atom_for_that_heat_from_its_element_eV": -0.02, "heat_of_solution_at_saturation_eV": 0.63, "change_of_volume_Å3_per_solute_atom": 5.2}, "ground_state": {"method": "r²SCAN", "program": "dft", "energy_above_hull_meV_per_atom": 19, "magnetic_order": "none"}, "notes_on_the_results": {"notes": ["Its heat of solution on Mo is −1.06 eV, counted from ω-Zr (space group P6/mmm, lower in r²SCAN than its usual form), so dissolving it gives off heat. That is for the growth of the host that favours the solute most, with a chemical potential, counted from the element at 0 K, of −0.02 eV for Mo, in equilibrium with solid MoC from the Materials Project. At saturation the heat on Mo is 0.63 eV, with chemical potentials, counted from the elements at 0 K, of −1.68 eV for Zr and 0.00 eV for Mo, in equilibrium with elemental Mo and solid ZrMoC₂ from our own calculations. That heat depends on how stable solid ZrMoC₂ really is, for which only a predicted structure was used. The higher the heat at saturation, the less dissolves there. The other elements' sites weren't calculated, and may be cheaper.", "Relaxing moves the nearest atoms: 3 C by 0.09 Å outwards on average. The Zr ends 0.06 Å off the site, and as nearest neighbours has 3 C at 2.21 Å. By the cell's stress and the host's bulk modulus, each atom of Zr would swell the crystal by 5.2 Å³, or 42% of a mean atom's volume. For the fixed cell's strain, 0.02 eV has been taken off its energy there. The Zr has next to no moment.", "No site between the atoms was calculated. The cell was relaxed again after the Zr had been pushed 0.3 Å off its place, so that no symmetry could hold it. That gained no more than 0.02 eV. A lower form may still have been missed. Zero-point motion and the entropy of vibrations are left out.", "The remaining notes are on the crystal's structure and ground state.", "The crystal lies 19 meV per atom above another structure of this formula, one from the Materials Project in space group Pbcn."]}, "run_times": {"this_property": ["Choice of a supercell: 2 s on 16 vCPUs (AMD EPYC).", "r²SCAN single point, 2 runs (9 atoms, 1,536 k-points): 3 s each on one H100 GPU.", "r²SCAN single point, 3 runs: from 9 s (9 atoms, 1,536 k-points) to 5.0 min (72 atoms, 192 k-points) on 16 vCPUs, summing to 9.4 min.", "r²SCAN relaxation in a fixed cell, 3 runs (72 atoms, 3×3×3 k-mesh): from 73 s (4 steps) to 1.9 min (6 steps) on 16 vCPUs (AMD EPYC), summing to 4.9 min.", "Together these used 3.8 vCPU-hours and 5 s of an H100.", "Its runs, timed or not, include those on the perfect crystal, but not any shared ones behind its elements' energies and its competing phases."]}}